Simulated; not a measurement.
{"formula": "Ba2PCl", "space_group": "R-3m", "property": "relaxed structure and formation energy", "method": {"name": "r²SCAN+rVV10", "program": "dft", "known_error": "On compounds with a large volume per atom in our tests, it missed measured formation enthalpies by 0.06 eV per atom and volumes by 1.7% on average. Its competing phases and elements may have used any of our builds. Put on one zero, their energies agreed within 0.13 meV per atom in nine of ten, but about one magnetic run in fifty ended in another state."}, "notes": ["A learned potential took the relaxation's first steps, and DFT finished it. No distortion of lower symmetry was looked for, except any that an order of spins or orbitals brings, so the crystal may be unstable against one.", "The hull is built from a list of measured and predicted phases of these elements, in the same method. Most of those were relaxed by a learned potential and then loosely by DFT, which in a few left the potential's cell as it was.", "The formation energy is relative to bcc Ba, black P (measured enthalpies usually start from red P or else from white P, which lies higher) and Cl₂ molecules.", "Our list of phases has no other structure of this formula, so none was compared.", "The gap in r²SCAN+rVV10 is typically 20 to 30% too narrow, by our tests."], "structure": {"cell": {"a": 4.644, "c": 22.351}, "sites": [["Ba", "6c", 0, 0, 0.2579], ["P", "3a", 0, 0, 0], ["Cl", "3b", 0, 0, 0.5]], "relaxed_in": "r²SCAN+rVV10", "before_relaxation": {"source": "a measured one from the Crystallography Open Database", "space_group": "R-3m", "cell": {"a": 4.631, "c": 22.71}, "sites": [["Ba", "6c", 0, 0, 0.255], ["P", "3a", 0, 0, 0], ["Cl", "3b", 0, 0, 0.5]]}}, "values": {"formation_energy_eV_per_atom": -1.997, "energy_above_hull_meV_per_atom": 0, "cohesive_energy_eV_per_atom": 4.32, "band_gap_eV": 1.33, "gap_is_direct": true, "least_direct_gap_eV": 1.33, "density_g_per_cm3": 4.07, "volume_Å3_per_atom": 34.79, "magnetic_order": "none", "dimensions_of_bonding": 3, "is_polar": false, "nearest_neighbours_Å": {"Ba–P": 3.17, "Ba–Cl": 3.37}, "neighbours": {"Ba": "3 P at 3.17 Å and 3 Cl at 3.37 Å [BaP₃Cl₃ octahedron, angles 87 to 94°]", "P": "6 Ba at 3.17 Å", "Cl": "6 Ba at 3.37 Å"}, "lowest_mixture_of_other_formulas": [{"formula": "Ba8P5Cl", "space_group": "I-4", "share_of_atoms": 0.7, "formation_energy_eV_per_atom": -1.503, "structure_is_by_analogy": true}, {"formula": "BaCl2", "space_group": "Pnma", "share_of_atoms": 0.3, "formation_energy_eV_per_atom": -3.03, "structure_is_from": "the Materials Project"}], "energy_above_that_mixture_meV_per_atom": -36}, "measured": ["Measured at an unlisted temperature: a = 4.631 Å and c = 22.710 Å (Hadenfeldt, Zeitschrift für anorganische und allgemeine Chemie 436, 113, 1977; COD 1541841). The relaxed volume is 1.0% smaller. In the measured cell, the relaxed fractional coordinates put every atom within 0.07 Å of its measured place.", "Measured: density 4.01 g/cm³ (anti-α-NaFeO2 type).", "Measured: volume 35.15 Å³/atom (diffraction)."], "notes_on_the_results": {"notes": ["Through its 3 P and 3 Cl, Ba shares edges with 12 Ba, and corners with 6 Ba (Ba–P/Cl–Ba 180°).", "The relaxed crystal is itself among the listed phases, one from the Materials Project, and the Materials Project or the COD lists a sample in its space group.", "No moments survive from a start with parallel spins.", "The band gap is direct, at the zone-boundary point k = (0, 0.5, 1). Here k is in the reciprocal axes of the conventional cell."]}, "run_times": {"relaxation_and_ground_state": ["r²SCAN+rVV10 single point, 2 runs (4 atoms): 5 s (64 k-points, spin-polarised) and 5 s (256 k-points) on 4 vCPUs (AMD EPYC).", "r²SCAN+rVV10 relaxation (4 atoms, 64 k-points, 6 steps): 6 s on 4 vCPUs (AMD EPYC).", "r²SCAN+rVV10 single point with band energies, 2 runs (4 atoms, 64 k-points): 4 s (bands at 6 k-points) and 5 s (bands at 48 k-points) on 4 vCPUs (AMD EPYC).", "Together these used 1.7 vCPU-minutes."]}}